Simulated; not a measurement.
{"formula": "RbKCuF6", "space_group": "P312", "property": "electric field gradients and quadrupole couplings", "method": {"name": "r²SCAN", "program": "dft", "known_error": "In our tests on 74 crystals, none a known magnet or with a U, 83 quadrupole couplings lay typically 10% from the measured ones, but small ones can be far off, and in four salts with nearly degenerate d orbitals Fe's Mössbauer splittings were mostly 1.6 to 3 times too large."}, "notes": ["The gradients are for atoms at rest. Vzz is the tensor's principal value of largest size. A coupling is the size of eQVzz/h, for the isotope's tabulated quadrupole moment Q (Stone, IAEA, INDC(NDS)-0833, 2021).", "The remaining notes are on the crystal's structure and ground state.", "r²SCAN can choose the wrong magnetic order, or give one to a crystal that really has none."], "caution": "The crystal's structure or ground state is in some doubt; see the notes after the results.", "structure": {"cell": {"a": 6.108, "c": 5.333}, "sites": [["Rb", "1a", 0, 0, 0], ["K", "1d", "1/3", "2/3", 0.5], ["Cu", "1f", "2/3", "1/3", 0.5], ["F", "6l", 0.4206, 0.0902, 0.6965]], "relaxed_in": "r²SCAN", "starting_structure": "a calculated one from the Alexandria database"}, "values": {"sites": {"Rb": {"Vzz_1e21_V_per_m2": -1.69, "asymmetry": 0.52, "isotope": "87Rb", "quadrupole_coupling_size_MHz": 5.46, "highest_NQR_line_MHz": 2.85}, "K": {"Vzz_1e21_V_per_m2": 3.44, "asymmetry": 0.2, "isotope": "39K", "quadrupole_coupling_size_MHz": 5.01, "highest_NQR_line_MHz": 2.52}, "Cu": {"Vzz_1e21_V_per_m2": 14.6, "asymmetry": 0.02, "Vzz_axis": "towards a neighbouring F", "isotope": "63Cu", "quadrupole_coupling_size_MHz": 77.5, "highest_NQR_line_MHz": 38.7}, "F": {"Vzz_1e21_V_per_m2": 27.0, "asymmetry": 0.04}}}, "ground_state": {"method": "r²SCAN", "program": "dft", "energy_above_hull_meV_per_atom": 83, "magnetic_order": "ferromagnetic", "kind_of_order_is_decided_in_this_method": false}, "notes_on_the_results": {"notes": ["By Löwdin's projections, Cu's d orbitals hold 8.69 electrons, and dxy + dx²−y² − (dxz + dyz)/2 − dz² is +0.33, with z along the axis of Vzz. These counts move charge from anions to cations, so they compare only between sites with like neighbours, and to about 0.03 electron. A positive imbalance makes Vzz more positive, but uneven p orbitals, which aren't counted, often outweigh it.", "The gradients are those of the magnetic state, whose order, uneven filling of the orbitals or slight distortion can give a site a gradient or an asymmetry that the structure's symmetry forbids. Where it makes a site's atoms differ, the largest is given. Vzz runs from +19.8 to +27.0 at F. An NQR line leaves out the hyperfine field of that order, which would split it.", "The remaining notes are on the crystal's structure and ground state.", "The magnetic order is undecided, since the lowest states are too close to rank with confidence.", "A distortion to a lower symmetry strains the crystal by up to 1.1% and shifts atoms by up to 0.07 Å, which is averaged out in the structure that is given.", "Without a U, the gap in r²SCAN of a compound with moments on an open d shell can be several times too narrow."]}, "run_times": {"this_property": ["r²SCAN single point with electric field gradients (9 atoms, 216 k-points, spin-polarised): 33 s on 16 vCPUs (Intel Xeon).", "r²SCAN single point (9 atoms, 216 k-points, spin-polarised): 29 s on 16 vCPUs (Intel Xeon).", "Together these used 17 vCPU-minutes."]}}